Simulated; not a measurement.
{"guest": "Ti", "face": "tetragonal MoSi₂(112)", "about": "Ti in place of Mo, from the face inwards. That bears on whether it gathers at the face of a growing film of MoSi2, or is buried in it. The face was cut from the crystal with a = 3.22, c = 7.87 Å, with Si outermost. Its outer atoms shift off their symmetric places, in patterns that lie within 0.02 eV a cell of one another.", "method": "Plane-wave PAW DFT in VASP 6.6.1, with its usual datasets at 450 eV. rev-vdW-DF2 made the structures, from the proposals of the learned potential PET-MAD. RPBE, BEEF-vdW and r²SCAN+rVV10 are single points on those, with all lengths scaled to each one's own lattice. The face is an ideal one, in a small cell with no other defect, and energies are electronic unless they say otherwise. The slab is Mo20Si48, 10.3 Å thick with its lowest 20 atoms held, in a cell of 0.83 nm² by 24 Å. Its k-mesh is 3×2 shifted for structures and 4×4 shifted for energies, which are extrapolated from a Gaussian smearing of 0.2 eV, and have a dipole correction. The slab's runs have no spin, and each state was tested for a magnet from one start in rev-vdW-DF2. As the clean slab relaxed, an atom moved by 0.34 Å from the ideal cut. Against rev-vdW-DF2's, lengths are +0.5% in RPBE, +0.0% in BEEF-vdW, -0.5% in r²SCAN+rVV10. The guest is counted from solid Ti, and the atom that it replaces from solid Mo, which needn't be in equilibrium with this compound.", "search": "One Mo atom was replaced in each of 3 of its planes. At each site, PET-MAD relaxed 32 starts up to 1.5 Å off the site, and DFT the lowest one or two that stayed within 2.4 Å of it and left the other atoms on theirs. Any structure in which whole planes of the film had slid was set aside, even if lower, since these values are for the unfaulted film. The guest may be lower between the atoms, on top of the face, or where a neighbour has filled the site, none of which is sought here, and nor is any barrier.", "known_errors": ["Our check against measurements, mostly quoted ones, had only lone atoms in pure metals, with no halogen and only two on a lattice site. It added the interstitials' zero-point energies. For the deepest H's energy against the enthalpy of solution in the bulk, in 14 cases (H), rev-vdW-DF2 was off by a mean 0.11 eV (24% of their mean size), and by 21% in the changes between them, which met our mark. The first figure is 42% in RPBE, 52% in BEEF-vdW and 23% in r²SCAN+rVV10. For the face's state against the deepest, beside the enthalpy of segregation, in 15 cases (C, S, Si and H), rev-vdW-DF2 was off by a mean 0.29 eV (23% of their mean size), and by 56% in the changes between them, which missed our mark. The first figure is 25% in RPBE, 25% in BEEF-vdW and 30% in r²SCAN+rVV10. Those on a lattice site were off by 0.70 eV (50%) and 0.75 eV (79%), against measurements that we had marked beforehand as weak.", "In random samples, the differences between a case's states and tops moved by a mean 0.01 eV (1% of their mean size) and at most 0.10 eV, in 174 cases, with two more k-points each way in rev-vdW-DF2. Lone atoms' formation energies then moved by a mean 0.01 eV (1% of their mean size) and at most 0.14 eV, in 171 cases. The Bader charges' grid wasn't tested.", "Our DFT code, a second code with its own datasets, differed on the energies between states and tops by a mean 0.02 eV (1% of their mean size) and at most 0.14 eV, in 122 cases, and in r²SCAN+rVV10 by a mean 0.02 eV (1% of their mean size) and at most 0.15 eV, in 122 cases. It didn't repeat the formation energies.", "On lattice sites, a larger slab moved those differences in rev-vdW-DF2 by a mean 0.11 eV (13% of their mean size) and at most 0.53 eV, in 18 cases, and the formation energies by a mean 0.09 eV (5% of their mean size) and at most 0.59 eV, in 20 cases.", "Between the atoms, a larger slab moved those differences in rev-vdW-DF2 by a mean 0.08 eV (4% of their mean size) and at most 0.37 eV, in 9 cases, and the formation energies by a mean 0.05 eV (4% of their mean size) and at most 0.20 eV, in 9 cases.", "With three times the starts, on the same potential, 1 of 119 states and 1 of 15 tops were new or over 0.05 eV lower."], "sites": [{"site_under_the_outermost_atoms_Å": 1.1, "the_guest_lies": "in the site", "formation_energy_eV": {"rev-vdW-DF2": -0.07, "RPBE": 0.05, "BEEF-vdW": 0.02, "r²SCAN+rVV10": 0.02, "range": "0.12 eV, of values near zero", "signs": "differ"}, "energy_over_that_at_5.0_Å_eV": {"rev-vdW-DF2": -0.43, "RPBE": -0.42, "BEEF-vdW": -0.43, "r²SCAN+rVV10": -0.53, "range": "0.11 eV, 24% of their mean size", "signs": "agree"}, "in_rev-vdW-DF2": {"move_off_the_site_Å": 0.13, "height_over_the_clean_face's_outermost_atoms_Å": -1.02, "nearest_neighbours_Å": {"Si": [2.51, 2.55, 2.59, 2.59, 2.62, 2.62, 2.63, 2.66, 2.7]}, "bader_charge_e": 1.08, "largest_move_of_a_film_atom_Å": 0.16, "it_and_its_neighbours_Å": "Ti 0.00 0.00 -1.02; Si -0.28 2.27 0.02; Si -0.05 -2.34 -0.02; Si 2.24 1.18 -1.57; Si 2.29 -1.08 -0.46; Si -2.31 -1.09 -0.46; Si -2.28 1.18 -1.56; Si 0.00 -2.21 -2.46; Si 0.00 0.05 -3.68; Si 0.01 2.29 -2.45"}}, {"site_under_the_outermost_atoms_Å": 3.1, "the_guest_lies": "in the site", "formation_energy_eV": {"rev-vdW-DF2": 0.27, "RPBE": 0.38, "BEEF-vdW": 0.38, "r²SCAN+rVV10": 0.41, "range": "0.14 eV, 39% of their mean size", "signs": "agree"}, "energy_over_that_at_5.0_Å_eV": {"rev-vdW-DF2": -0.08, "RPBE": -0.08, "BEEF-vdW": -0.08, "r²SCAN+rVV10": -0.14, "range": "0.06 eV, of values near zero", "signs": "agree"}, "in_rev-vdW-DF2": {"move_off_the_site_Å": 0.08, "height_over_the_clean_face's_outermost_atoms_Å": -2.99, "nearest_neighbours_Å": {"Si": [2.61, 2.63, 2.63, 2.64, 2.64, 2.65, 2.65, 2.66, 2.68, 2.72], "Mo": [3.12, 3.14]}, "bader_charge_e": 1.08, "largest_move_of_a_film_atom_Å": 0.25, "it_and_its_neighbours_Å": "Ti 0.00 0.00 -2.99; Si -2.28 -1.16 -2.47; Si 2.27 1.12 -3.70; Si -2.27 1.12 -3.70; Si 0.00 2.26 -4.34; Si -0.11 0.09 -0.35; Si 2.33 -1.17 -2.49; Si 0.00 -2.27 -4.36; Si -0.06 -2.30 -1.65; Si 0.00 -0.02 -5.67; Si -0.02 2.30 -1.54; Mo 2.27 1.10 -1.15; Mo -2.29 1.09 -1.14"}}, {"site_under_the_outermost_atoms_Å": 5.0, "the_guest_lies": "in the site", "formation_energy_eV": {"rev-vdW-DF2": 0.35, "RPBE": 0.47, "BEEF-vdW": 0.46, "r²SCAN+rVV10": 0.55, "range": "0.20 eV, 44% of their mean size", "signs": "agree"}, "in_rev-vdW-DF2": {"move_off_the_site_Å": 0.01, "height_over_the_clean_face's_outermost_atoms_Å": -5.04, "nearest_neighbours_Å": {"Si": [2.57, 2.61, 2.62, 2.62, 2.62, 2.62, 2.63, 2.63, 2.63, 2.64]}, "bader_charge_e": 1.06, "largest_move_of_a_film_atom_Å": 0.04, "it_and_its_neighbours_Å": "Ti 0.00 0.00 -5.04; Si 0.01 -0.02 -2.47; Si 0.00 0.01 -7.64; Si -2.27 1.13 -5.68; Si 2.27 1.13 -5.68; Si -2.27 -1.12 -4.35; Si 2.27 -1.12 -4.35; Si 0.00 -2.27 -3.70; Si 0.00 2.26 -3.69; Si 0.00 -2.26 -6.39; Si 0.00 2.27 -6.37"}}], "run_times": ["rev-vdW-DF2 single points on a crystal at several volumes in VASP, 3 runs (1 to 3 atoms): 353 to 539 s each on 16 vCPUs (AMD EPYC).", "RPBE single points on a crystal at several volumes in VASP, 3 runs (1 to 3 atoms): 25 to 72 s each on 16 vCPUs (AMD EPYC).", "BEEF-vdW single points on a crystal at several volumes in VASP, 3 runs (1 to 3 atoms): 420 to 542 s each on 16 vCPUs (AMD EPYC).", "r²SCAN+rVV10 single points on a crystal at several volumes in VASP, 3 runs (1 to 3 atoms): 94 to 568 s each on 16 vCPUs (AMD EPYC).", "a search with the learned potential PET-MAD, 4 runs (68 atoms): 45 to 93 s each on 16 vCPUs (AMD EPYC, Intel Xeon).", "rev-vdW-DF2 relaxation of a slab in VASP, with the learned potential PET-MAD choosing the steps, 7 runs (68 atoms): 386 to 933 s each on 16 vCPUs (AMD EPYC, Intel Xeon).", "rev-vdW-DF2 single point on a slab in VASP, with Bader's charges by critic2, 4 runs (68 atoms): 550 to 794 s each on 16 vCPUs (AMD EPYC, Intel Xeon).", "RPBE, BEEF-vdW and r²SCAN+rVV10 single points on a slab in VASP, 4 runs (68 atoms): 2,379 to 4,217 s each on 16 vCPUs (AMD EPYC, Intel Xeon).", "rev-vdW-DF2 test for spin in VASP, 4 runs (68 atoms): 997 to 2,062 s each on 16 vCPUs (AMD EPYC, Intel Xeon)."]}